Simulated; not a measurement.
{"series": "Responses to fields and strains: ZrO2 with n Ti on cation sites, in a cell of 32 formula units, stress-free", "what_changes": "the number n", "about": "These values are gathered from the members' own records, and the series may have further members that aren't given here. A pair of members is compared in the methods that have both. The methods disagree on it if two put it in opposite orders, each by more than any stated margin, and it's otherwise too close to tell if one is within that margin. Signs are counted likewise. A percentage is null where the mean size is within the margin. Agreement between methods doesn't show that they're right.", "quantities": [{"quantity": "the polar phase's mean static permittivity", "methods_and_checks": ["DFT, for one domain at 0 K, from structures that the learned potential PET-MAD proposed. Each functional has its own relaxations. Against measurements, the static permittivity of stress-free cells in r²SCAN+rVV10 had errors of −31 to +145% (8 values) in HfO2 and its alloys and −11 to +27% (6 values) in ZrO2 and its alloys."], "members": [{"member": "n = 0 (Zr32O64)", "r²SCAN+rVV10": 25.0, "r²SCAN": 25.8, "PBEsol": 26.4, "LDA": 24.5, "HSE06": 24.8}, {"member": "n = 1 (Zr31TiO64)", "r²SCAN+rVV10": 26.3, "r²SCAN": 27.3, "PBEsol": 27.7, "LDA": 25.5, "HSE06": 25.9}, {"member": "n = 2 (Zr30Ti2O64)", "r²SCAN+rVV10": 27.7, "r²SCAN": 28.4, "PBEsol": 29.0, "LDA": 26.5, "HSE06": 27.0}, {"member": "n = 3 (Zr29Ti3O64)", "r²SCAN+rVV10": 29.2, "r²SCAN": 29.4, "PBEsol": 31.1, "LDA": 28.3, "HSE06": 28.2}, {"member": "n = 4 (Zr28Ti4O64)", "r²SCAN+rVV10": 31.0, "r²SCAN": 33.4, "PBEsol": 32.0, "LDA": 28.4, "HSE06": 34.5}, {"member": "n = 6 (Zr26Ti6O64)", "r²SCAN+rVV10": 34.8, "r²SCAN": 33.2, "PBEsol": 34.4, "LDA": 30.1, "HSE06": 31.4}, {"member": "n = 8 (Zr24Ti8O64)", "note": "In r²SCAN the polar cell lies 33% of the way from the pure phase to the monoclinic phase, so its piezoelectric constants can be far from an undistorted one's. In r²SCAN the polar cell would deform if it were wholly free, so its permittivity is only that of a held cell.", "r²SCAN+rVV10": 36.8, "PBEsol": 37.2, "LDA": 32.5}, {"member": "n = 12 (Zr20Ti12O64)", "note": "No value in r²SCAN+rVV10. It distorted past our own limits for counting it as that phase, or changed its variant."}]}, {"quantity": "the polar phase's e33, in C/m²", "methods_and_checks": ["DFT, for one domain at 0 K, from structures that the learned potential PET-MAD proposed. Each functional has its own relaxations. Signs are for an axis along the polarisation, as counted from the fluorite structure. This quantity wasn't checked against measurements in HfO2 or ZrO2."], "members": [{"member": "n = 0 (Zr32O64)", "r²SCAN+rVV10": -1.66, "r²SCAN": -1.48, "PBEsol": -1.56, "LDA": -1.78, "HSE06": -1.41}, {"member": "n = 1 (Zr31TiO64)", "r²SCAN+rVV10": -1.87, "r²SCAN": -1.77, "PBEsol": -1.73, "LDA": -1.85, "HSE06": -1.6}, {"member": "n = 2 (Zr30Ti2O64)", "r²SCAN+rVV10": -2.12, "r²SCAN": -1.96, "PBEsol": -1.93, "LDA": -1.92, "HSE06": -1.69}, {"member": "n = 3 (Zr29Ti3O64)", "r²SCAN+rVV10": -2.58, "r²SCAN": -1.96, "PBEsol": -2.61, "LDA": -2.51, "HSE06": -1.72}, {"member": "n = 4 (Zr28Ti4O64)", "r²SCAN+rVV10": -2.85, "r²SCAN": -2.67, "PBEsol": -2.51, "LDA": -2.15, "HSE06": -3.21}, {"member": "n = 6 (Zr26Ti6O64)", "r²SCAN+rVV10": -3.53, "r²SCAN": -2.42, "PBEsol": -2.81, "LDA": -2.21, "HSE06": -2.2}, {"member": "n = 8 (Zr24Ti8O64)", "note": "In r²SCAN the polar cell lies 33% of the way from the pure phase to the monoclinic phase, so its piezoelectric constants can be far from an undistorted one's. In r²SCAN the polar cell would deform if it were wholly free.", "r²SCAN+rVV10": -4.01, "PBEsol": -2.66, "LDA": -2.2}, {"member": "n = 12 (Zr20Ti12O64)", "note": "No value in r²SCAN+rVV10. It distorted past our own limits for counting it as that phase, or changed its variant."}], "agreement": {"margin": 0.015, "all methods": {"on_each_member's_sign": {"agree": 7, "disagree": 0}, "on_each_pair's_order": {"agree": 15, "disagree": 5, "too_close_to_tell": 1}}, "PBEsol against r²SCAN+rVV10": {"on_each_member's_sign": {"agree": 7, "disagree": 0}, "on_each_pair's_order": {"agree": 19, "disagree": 2}, "mean_difference": 0.401, "mean_absolute_difference_as_percent_of_the_mean_size": 15.4, "mean_absolute_difference_in_changes_between_members_as_percent_of_their_mean_size": 50.3}, "LDA against r²SCAN+rVV10": {"on_each_member's_sign": {"agree": 7, "disagree": 0}, "on_each_pair's_order": {"agree": 17, "disagree": 3, "too_close_to_tell": 1}, "mean_difference": 0.571, "mean_absolute_difference_as_percent_of_the_mean_size": 22.8, "mean_absolute_difference_in_changes_between_members_as_percent_of_their_mean_size": 81.3}, "r²SCAN against r²SCAN+rVV10": {"on_each_member's_sign": {"agree": 6, "disagree": 0}, "on_each_pair's_order": {"agree": 13, "disagree": 1, "too_close_to_tell": 1}, "mean_difference": 0.392, "mean_absolute_difference_as_percent_of_the_mean_size": 16.1, "mean_absolute_difference_in_changes_between_members_as_percent_of_their_mean_size": 50.4}, "HSE06 against r²SCAN+rVV10": {"on_each_member's_sign": {"agree": 6, "disagree": 0}, "on_each_pair's_order": {"agree": 14, "disagree": 1}, "mean_difference": 0.463, "mean_absolute_difference_as_percent_of_the_mean_size": 24.0, "mean_absolute_difference_in_changes_between_members_as_percent_of_their_mean_size": 81.9}}}, {"quantity": "the polar phase's d33 with its plane clamped, in pm/V", "methods_and_checks": ["DFT, for one domain at 0 K, from structures that the learned potential PET-MAD proposed. Each functional has its own relaxations. Signs are for an axis along the polarisation, as counted from the fluorite structure. This quantity wasn't checked against measurements in HfO2 or ZrO2."], "members": [{"member": "n = 0 (Zr32O64)", "r²SCAN+rVV10": -4.43, "r²SCAN": -3.9, "PBEsol": -4.29, "LDA": -4.76, "HSE06": -3.56}, {"member": "n = 1 (Zr31TiO64)", "r²SCAN+rVV10": -5.14, "r²SCAN": -4.86, "PBEsol": -4.88, "LDA": -4.99, "HSE06": -4.16}, {"member": "n = 2 (Zr30Ti2O64)", "r²SCAN+rVV10": -5.95, "r²SCAN": -5.51, "PBEsol": -5.55, "LDA": -5.22, "HSE06": -4.47}, {"member": "n = 3 (Zr29Ti3O64)", "r²SCAN+rVV10": -7.63, "r²SCAN": -5.47, "PBEsol": -8.13, "LDA": -7.35, "HSE06": -4.51}, {"member": "n = 4 (Zr28Ti4O64)", "note": "Its own record lists a doubt. The polar phase's softest strain has a modulus of 66 GPa in r²SCAN+rVV10, 55 GPa in r²SCAN, 62 GPa in PBEsol, 78 GPa in LDA and 40 GPa in HSE06, so the constants d that involve it are uncertain.", "r²SCAN+rVV10": -8.62, "r²SCAN": -7.67, "PBEsol": -7.77, "LDA": -6.0, "HSE06": -9.13}, {"member": "n = 6 (Zr26Ti6O64)", "note": "Its own record lists a doubt. The polar phase's softest strain has a modulus of 45 GPa in r²SCAN+rVV10, 39 GPa in r²SCAN, 52 GPa in PBEsol, 73 GPa in LDA and 24 GPa in HSE06, so the constants d that involve it are uncertain.", "r²SCAN+rVV10": -11.59, "r²SCAN": -7.09, "PBEsol": -9.25, "LDA": -6.34, "HSE06": -6.36}, {"member": "n = 8 (Zr24Ti8O64)", "note": "In r²SCAN the polar cell lies 33% of the way from the pure phase to the monoclinic phase, so its piezoelectric constants can be far from an undistorted one's. In r²SCAN the polar cell would deform if it were wholly free. The polar phase's softest strain has a modulus of 20 GPa in r²SCAN+rVV10, 48 GPa in PBEsol and 75 GPa in LDA, so the constants d that involve it are uncertain.", "r²SCAN+rVV10": -12.82, "PBEsol": -8.23, "LDA": -6.12}, {"member": "n = 12 (Zr20Ti12O64)", "note": "No value in r²SCAN+rVV10. It distorted past our own limits for counting it as that phase, or changed its variant."}], "agreement": {"margin": 0.05, "all methods": {"on_each_member's_sign": {"agree": 7, "disagree": 0}, "on_each_pair's_order": {"agree": 15, "disagree": 5, "too_close_to_tell": 1}}, "PBEsol against r²SCAN+rVV10": {"on_each_member's_sign": {"agree": 7, "disagree": 0}, "on_each_pair's_order": {"agree": 19, "disagree": 2}, "mean_difference": 1.15, "mean_absolute_difference_as_percent_of_the_mean_size": 16.2, "mean_absolute_difference_in_changes_between_members_as_percent_of_their_mean_size": 49.7}, "LDA against r²SCAN+rVV10": {"on_each_member's_sign": {"agree": 7, "disagree": 0}, "on_each_pair's_order": {"agree": 17, "disagree": 4}, "mean_difference": 2.2, "mean_absolute_difference_as_percent_of_the_mean_size": 28.6, "mean_absolute_difference_in_changes_between_members_as_percent_of_their_mean_size": 82.5}, "r²SCAN against r²SCAN+rVV10": {"on_each_member's_sign": {"agree": 6, "disagree": 0}, "on_each_pair's_order": {"agree": 13, "disagree": 1, "too_close_to_tell": 1}, "mean_difference": 1.48, "mean_absolute_difference_as_percent_of_the_mean_size": 20.4, "mean_absolute_difference_in_changes_between_members_as_percent_of_their_mean_size": 55.7}, "HSE06 against r²SCAN+rVV10": {"on_each_member's_sign": {"agree": 6, "disagree": 0}, "on_each_pair's_order": {"agree": 13, "disagree": 1, "too_close_to_tell": 1}, "mean_difference": 1.86, "mean_absolute_difference_as_percent_of_the_mean_size": 28.1, "mean_absolute_difference_in_changes_between_members_as_percent_of_their_mean_size": 75.0}}}, {"quantity": "the tetragonal phase's mean static permittivity", "methods_and_checks": ["DFT, for one domain at 0 K, from structures that the learned potential PET-MAD proposed. Each functional has its own relaxations. Against measurements, the static permittivity of stress-free cells in r²SCAN+rVV10 had errors of −31 to +145% (8 values) in HfO2 and its alloys and −11 to +27% (6 values) in ZrO2 and its alloys."], "members": [{"member": "n = 0 (Zr32O64)", "r²SCAN+rVV10": 48.7, "r²SCAN": 56.8, "PBEsol": 51.5, "LDA": 40.2, "HSE06": 52.3}, {"member": "n = 1 (Zr31TiO64)", "r²SCAN+rVV10": 48.0, "r²SCAN": 54.8, "LDA": 40.2, "HSE06": 50.8}, {"member": "n = 2 (Zr30Ti2O64)", "note": "Its own record lists a doubt. In r²SCAN+rVV10 the tetragonal cell would deform if it were wholly free, so its permittivity is only that of a held cell. The other methods weren't tested for that.", "PBEsol": 55.2, "LDA": 42.8}, {"member": "n = 3 (Zr29Ti3O64)", "note": "Its own record lists a doubt. In r²SCAN+rVV10 the tetragonal cell would deform if it were wholly free, so its permittivity is only that of a held cell. The other methods weren't tested for that.", "PBEsol": 55.5, "LDA": 41.4, "HSE06": 51.3}, {"member": "n = 4 (Zr28Ti4O64)", "note": "In r²SCAN, PBEsol and HSE06 the tetragonal cell has distorted with the cell's own period, and only 61 to 79% of the Hf and Zr that could have eight bonds keep them. That can halve its permittivity.", "r²SCAN+rVV10": 49.7, "r²SCAN": 52.9, "PBEsol": 52.5, "LDA": 51.6}, {"member": "n = 6 (Zr26Ti6O64)", "note": "In r²SCAN+rVV10, r²SCAN, PBEsol and HSE06 the tetragonal cell has distorted with the cell's own period, and only 23 to 62% of the Hf and Zr that could have eight bonds keep them. That can halve its permittivity. The other methods are in a less distorted form.", "r²SCAN+rVV10": 41.4, "r²SCAN": 40.4, "PBEsol": 43.0, "LDA": 44.7, "HSE06": 31.7}, {"member": "n = 8 (Zr24Ti8O64)", "note": "No value in r²SCAN+rVV10. It relaxed to a structure nearer to the polar phase."}, {"member": "n = 12 (Zr20Ti12O64)", "note": "In every method the tetragonal cell has distorted with the cell's own period, and only 60 to 65% of the Hf and Zr that could have eight bonds keep them. That can halve its permittivity.", "r²SCAN+rVV10": 43.6, "r²SCAN": 44.9, "PBEsol": 46.5, "LDA": 44.7, "HSE06": 43.6}]}, {"quantity": "the monoclinic phase's mean static permittivity", "methods_and_checks": ["DFT, for one domain at 0 K, from structures that the learned potential PET-MAD proposed. Each functional has its own relaxations. Against measurements, the static permittivity of stress-free cells in r²SCAN+rVV10 had errors of −31 to +145% (8 values) in HfO2 and its alloys and −11 to +27% (6 values) in ZrO2 and its alloys."], "members": [{"member": "n = 0 (Zr32O64)", "r²SCAN+rVV10": 19.8, "r²SCAN": 20.1, "PBEsol": 20.6, "LDA": 19.5, "HSE06": 19.2}, {"member": "n = 1 (Zr31TiO64)", "r²SCAN+rVV10": 20.5, "r²SCAN": 20.8, "PBEsol": 21.2, "LDA": 20.1, "HSE06": 20.0}, {"member": "n = 2 (Zr30Ti2O64)", "r²SCAN+rVV10": 21.1, "r²SCAN": 21.4, "PBEsol": 21.8, "LDA": 20.6, "HSE06": 20.8}, {"member": "n = 3 (Zr29Ti3O64)", "r²SCAN+rVV10": 21.4, "r²SCAN": 21.8, "PBEsol": 22.1, "LDA": 21.0, "HSE06": 21.2}, {"member": "n = 4 (Zr28Ti4O64)", "r²SCAN+rVV10": 22.4, "r²SCAN": 22.6, "PBEsol": 22.9, "LDA": 21.7, "HSE06": 21.9}, {"member": "n = 6 (Zr26Ti6O64)", "r²SCAN+rVV10": 22.8, "r²SCAN": 23.4, "PBEsol": 23.3, "LDA": 22.1, "HSE06": 22.1}, {"member": "n = 8 (Zr24Ti8O64)", "r²SCAN+rVV10": 24.5, "r²SCAN": 25.1, "PBEsol": 24.6, "LDA": 23.3, "HSE06": 23.2}, {"member": "n = 12 (Zr20Ti12O64)", "r²SCAN+rVV10": 27.3, "r²SCAN": 25.7, "PBEsol": 25.9, "LDA": 24.5, "HSE06": 24.3}], "agreement": {"margin": 0.2, "all methods": {"on_each_member's_sign": {"agree": 8, "disagree": 0}, "on_each_pair's_order": {"agree": 27, "disagree": 0, "too_close_to_tell": 1}}, "r²SCAN against r²SCAN+rVV10": {"on_each_member's_sign": {"agree": 8, "disagree": 0}, "on_each_pair's_order": {"agree": 28, "disagree": 0}, "mean_difference": 0.138, "mean_absolute_difference_as_percent_of_the_mean_size": 2.4, "mean_absolute_difference_in_changes_between_members_as_percent_of_their_mean_size": 22.5}, "PBEsol against r²SCAN+rVV10": {"on_each_member's_sign": {"agree": 8, "disagree": 0}, "on_each_pair's_order": {"agree": 28, "disagree": 0}, "mean_difference": 0.325, "mean_absolute_difference_as_percent_of_the_mean_size": 3.0, "mean_absolute_difference_in_changes_between_members_as_percent_of_their_mean_size": 24.4}, "LDA against r²SCAN+rVV10": {"on_each_member's_sign": {"agree": 8, "disagree": 0}, "on_each_pair's_order": {"agree": 28, "disagree": 0}, "mean_difference": -0.875, "mean_absolute_difference_as_percent_of_the_mean_size": 3.9, "mean_absolute_difference_in_changes_between_members_as_percent_of_their_mean_size": 28.8}, "HSE06 against r²SCAN+rVV10": {"on_each_member's_sign": {"agree": 8, "disagree": 0}, "on_each_pair's_order": {"agree": 27, "disagree": 0, "too_close_to_tell": 1}, "mean_difference": -0.888, "mean_absolute_difference_as_percent_of_the_mean_size": 3.9, "mean_absolute_difference_in_changes_between_members_as_percent_of_their_mean_size": 32.2}}}]}